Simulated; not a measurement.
{"formula": "BaW2TeO9", "space_group": "P2_1", "property": "lattice thermal conductivity", "of": {"temperature_K": 300}, "method": {"name": "the phonons' Boltzmann equation with three-phonon, four-phonon and isotope scattering, and wave-like tunnelling between branches, on forces from r²SCAN", "program": "The DFT code, phono3py 4.13 and FourPhonon 1.3, with our own scripts for the force constants", "known_error": "In our test of r²SCAN near 300 K on 44 crystals that are bonded in three dimensions, it lay typically 13% above single crystals' measured values and 50% above polycrystals', and one in ten was off by a factor of 2."}, "notes": ["The conductivity is a mean over directions, for the perfect lattice as it is at 0 K, whether or not that survives to this temperature.", "The force constants were fitted to the forces in 142 randomly displaced supercells, with Born charges found by perturbation theory with r²SCAN.", "The strongest bonds set the cubic forces' share, which says little of a loosely held atom.", "The carriers' medians are weighted by the heat that each mode carries, and that of the free path needn't be the product of the other two. These medians follow whichever modes still carry the heat, so more scattering can raise them.", "Branches are counted from the lowest at each wavevector.", "The phonons' mesh has 175 wavevectors, and a listed mode's share of the heat is that of all its equivalent wavevectors together. The modes nearest Γ also stand for the longer waves that the mesh misses, so their shares, and those of the lowest frequencies, depend on the mesh.", "Tunnelling between branches is in the conductivity, and is left out of the shares of the heat and of the medians.", "An element's sites are numbered in the order in which the structure lists them.", "Wavevectors q are in the reciprocal axes of the conventional cell.", "The values leave out spin–orbit coupling.", "The remaining notes are on the crystal's structure and ground state.", "A real form can lie above another if it is made at high pressure or temperature. DFT can also misrank two forms, as r²SCAN puts rutile above anatase, and hcp Co above bcc.", "In a wide-gap oxide of Ti, V, Nb, Ta, Mo or W, the gap in r²SCAN is typically 0 to 15% below the measured edge of absorption, by our tests."], "caution": "The crystal's structure or ground state is in some doubt; see the notes after the results.", "values": {"conductivity_W_per_m_K": 1.2, "conductivity_by_axis_W_per_m_K": {"a": 1.2, "b": 1.4, "c": 0.99}, "isotopically_pure_conductivity_W_per_m_K": 1.2, "conductivity_in_100_nm_grains_W_per_m_K": 1.1, "conductivity_by_axis_within_one_100_nm_grain_W_per_m_K": {"a": 1.1, "b": 1.2, "c": 0.82}, "frequency_below_which_heat_is_carried_in_100_nm_grains_cm-1": {"50%": 45, "90%": 309}, "percent_of_heat_by_the_lowest_three_branches_in_100_nm_grains": 55, "lattice_thermal_diffusivity_mm2_per_s": 0.54, "isochoric_heat_capacity_MJ_per_m3_K": 2.21, "heat_carriers": {"median_free_path_nm": 9.1, "median_speed_km_per_s": 1.7, "median_lifetime_ps": 5.3, "percent_of_heat_capacity_that_carries_half_the_heat": 0.85}, "frequency_below_which_heat_is_carried_cm-1": {"50%": 39, "90%": 275}, "percent_of_heat_by_frequency_cm-1": {"0 to 50": 60, "50 to 100": 22, "100 to 150": 3, "150 to 200": 2, "200 to 250": 2, "250 to 300": 3, "300 to 350": 2, "350 to 400": 2, "over 400": 5}, "percent_of_heat_by_branch": {"1": 19, "2": 26, "3": 17, "4": 2, "5": 3, "6": 3, "7 to 78": 30}, "modes_that_carry_the_most_heat": [{"branch": 3, "at": "q = (0, 0, 1/5)", "equivalent_wavevectors": 2, "frequency_cm-1": 30, "speed_km_per_s": 3.8, "lifetime_ps": 15, "percent_of_heat": 5.0}, {"branch": 3, "at": "q = (1/7, 0, 0)", "equivalent_wavevectors": 2, "frequency_cm-1": 30, "speed_km_per_s": 3.2, "lifetime_ps": 13, "percent_of_heat": 3.8}, {"branch": 2, "at": "q = (0, 1/5, 0)", "equivalent_wavevectors": 2, "frequency_cm-1": 21, "speed_km_per_s": 2.3, "lifetime_ps": 23, "percent_of_heat": 3.7}, {"branch": 2, "at": "q = (0, 0, 1/5)", "equivalent_wavevectors": 2, "frequency_cm-1": 18, "speed_km_per_s": 2.3, "lifetime_ps": 30, "percent_of_heat": 3.5}, {"branch": 2, "at": "q = (0, 1/5, 1/5)", "equivalent_wavevectors": 4, "frequency_cm-1": 26, "speed_km_per_s": 2.1, "lifetime_ps": 12, "percent_of_heat": 2.5}, {"branch": 1, "at": "q = (0, 1/5, 0)", "equivalent_wavevectors": 2, "frequency_cm-1": 18, "speed_km_per_s": 1.9, "lifetime_ps": 23, "percent_of_heat": 2.4}, {"branch": 1, "at": "q = (1/7, 1/5, 0)", "equivalent_wavevectors": 4, "frequency_cm-1": 27, "speed_km_per_s": 2.1, "lifetime_ps": 10, "percent_of_heat": 2.2}, {"branch": 2, "at": "q = (1/7, 0, 0)", "equivalent_wavevectors": 2, "frequency_cm-1": 19, "speed_km_per_s": 2.2, "lifetime_ps": 16, "percent_of_heat": 2.2}], "heat_capacity_weighted_anharmonic_linewidth_percent_of_frequency": 3.0, "cubic_forces_at_classical_thermal_displacements_percent_of_harmonic": 14, "four_phonon_percent_of_heat_carrying_phonons_scattering": 13, "tunnelling_percent_of_conductivity": 26}, "structure": {"cell": {"a": 5.518, "b": 7.471, "c": 8.914, "beta": 90.38}, "sites": [["Ba", "2a", 0.2339, 0, 0.4372], ["W", "2a", 0.2797, 0.5201, 0.2638], ["W", "2a", 0.2777, 0.6985, 0.8243], ["Te", "2a", 0.1231, 0.2588, 0.9134], ["O", "2a", 0.0117, 0.144, 0.7037], ["O", "2a", 0.0399, 0.4813, 0.8289], ["O", "2a", 0.0494, 0.3413, 0.1254], ["O", "2a", 0.2074, 0.6779, 0.0564], ["O", "2a", 0.2123, 0.7195, 0.6314], ["O", "2a", 0.2692, 0.3719, 0.416], ["O", "2a", 0.4668, 0.9047, 0.8562], ["O", "2a", 0.4826, 0.0463, 0.1712], ["O", "2a", 0.478, 0.6844, 0.3334]], "relaxed_in": "r²SCAN", "starting_structure": "a measured one from the Crystallography Open Database"}, "ground_state": {"method": "r²SCAN", "program": "dft", "energy_above_hull_meV_per_atom": 8, "magnetic_order": "none"}, "notes_on_the_results": {"notes": ["The conductivity would be 12% higher without four-phonon scattering, and unchanged in the relaxation-time approximation.", "Our own correction for the longest sound waves, which phono3py's mesh samples poorly, gives 13% of the conductivity.", "The grains' walls are taken to scatter every phonon. The conductivity in grains includes 0.32 W/(m K) of tunnelling, which was calculated again with the walls' scattering added to the modes' widths. The values by axis within one grain include tunnelling.", "Tunnelling isn't calculated again for the mean values without four-phonon scattering and with one isotope of each element, but is held at 0.32 W/(m K).", "By the fitted force constants, the lowest optical mode at Γ is 44 cm⁻¹, with 46% of its kinetic energy on Ba, 27% on W (22% on W2), 15% on O and 12% on Te; and the lowest mode of the waves that double the cell, at q = (0, 0, 1/2), is 31 cm⁻¹, moving the atoms mostly along a, with 53% of its kinetic energy on W (32% on W2 and 21% on W1), 23% on O and 20% on Te. Under 40 cm⁻¹ the fit can be off by tens of cm⁻¹, and can hide a weak instability. A mode can be low because its atoms are heavy, so these shares needn't show which atom is held most loosely.", "A separate calculation of its harmonic spectrum, by frozen waves, found no imaginary mode at its own wavevectors.", "The remaining notes are on the crystal's structure and ground state.", "The crystal lies 8 meV per atom above another structure of this formula, in space group Pnma."]}, "run_times": {"this_property": ["Drawing of randomly displaced supercells: 4 s on 4 vCPUs (AMD EPYC).", "r²SCAN single point, 146 runs: from 10 s (104 atoms, 2 k-points) to 48 s (130 atoms, 6 k-points) on 16 vCPUs (AMD EPYC), summing to 52 min.", "r²SCAN DFPT permittivity and Born charges with their ground state (26 atoms, 24 k-points, further k-points of its own for the field's response): 21 s on 16 vCPUs (AMD EPYC).", "phono3py and FourPhonon, phonon Boltzmann transport with three-phonon scattering and randomly sampled four-phonon processes, after a fit of force constants to given forces (26 atoms, 175 three-phonon q-points): 24 min on 16 vCPUs (AMD EPYC).", "Together these used 20 vCPU-hours."]}}